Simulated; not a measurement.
{"formula": "WO2I2", "space_group": "P4/mmm", "property": "band gap", "method": {"name": "HSE06, without phonons or spin–orbit coupling, but for the values that name the coupling", "program": "dft", "known_error": "In our tests HSE06 closed several narrow gaps, of up to 0.3 eV, and an optical one of 0.75 eV. A zero can also be false where the real crystal has a lower symmetry."}, "notes": ["The calculation keeps the crystal's symmetry, so it could miss a gap that needs orbitals or charges to order, or atoms to pair."], "caution": "The crystal's structure or ground state is in some doubt; see the notes after the results.", "values": {"band_gap_eV": 0.0, "band_gap_with_spin_orbit_eV": 0.0}, "structure": {"cell": {"a": 3.785, "c": 9.273}, "sites": [["W", "1a", 0, 0, 0], ["O", "2f", 0, 0.5, 0], ["I", "2g", 0, 0, 0.2913]], "relaxed_in": "r²SCAN+rVV10", "starting_structure": "a calculated one from the Alexandria database"}, "ground_state": {"method": "r²SCAN+rVV10", "program": "dft", "energy_above_hull_meV_per_atom": 24, "band_gap_eV": 0.0, "band_gap_with_spin_orbit_eV": 0.0, "magnetic_order": "none"}, "notes_on_the_results": {"notes": ["The valence and conduction bands overlap, by at least 0.26 eV.", "When HSE06 is made self-consistent with spin–orbit coupling, any gap is still under 0.05 eV.", "The remaining notes are on the crystal's structure and ground state.", "The crystal lies 24 meV per atom above another structure of this formula, one from our own calculations in space group C2/c.", "The ground state's bands, in r²SCAN+rVV10, touch or overlap only slightly, and that functional can close a real gap.", "Spin–orbit coupling takes the ground state's density of states at the Fermi level from 0.17 to 0.20 per eV per atom."]}, "run_times": {"this_property": ["HSE06 single point with band energies (5 atoms, 147 k-points, bands at 4 k-points): 21 s on 16 vCPUs (Intel Xeon).", "HSE06 single point (5 atoms, 147 k-points): 18 s on 16 vCPUs (Intel Xeon).", "HSE06+SOC single point with band energies (5 atoms, 147 k-points, bands at 2 k-points): 64 s on 16 vCPUs (AMD EPYC).", "Together these used 27 vCPU-minutes."]}}